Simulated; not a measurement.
{"formula": "Ac5Nb2O12", "space_group": "C2/m", "property": "band gap", "method": {"name": "HSE06, without phonons or spin–orbit coupling", "program": "dft", "known_error": "We have no test on such magnets, and in our tests on 44 magnetic insulators of 3d metals HSE06 missed the measured gap by 0.7 eV on average."}, "notes": ["Whether the gap is direct is judged in the zone of the magnetic cell, which is twice as large as the crystal's primitive cell and folds its bands.", "Spin–orbit coupling, which is left out, may change this gap.", "An atomic sphere holds only a third to three quarters of a 4d or 5d ion's spin.", "The remaining notes are on the crystal's structure and ground state.", "r²SCAN can choose the wrong magnetic order, or give one to a crystal that really has none."], "values": {"band_gap_eV": 1.78, "gap_type": "indirect", "least_direct_gap_eV": 1.89, "band_gap_with_spin_orbit_eV": null, "sizes_of_the_largest_moments_within_atomic_spheres_μB": {"Nb": 0.21}}, "structure": {"cell": {"a": 13.327, "b": 6.254, "c": 8.128, "beta": 107.38}, "sites": [["Ac", "2a", 0, 0, 0], ["Ac", "4i", 0.3087, 0, 0.6666], ["Ac", "4i", 0.3116, 0, 0.1431], ["Nb", "4h", 0, 0.231, 0.5], ["O", "4i", 0.0017, 0, 0.6795], ["O", "4i", 0.4985, 0, 0.6629], ["O", "8j", 0.1535, 0.259, 0.5748], ["O", "8j", 0.1565, 0.2497, 0.0807]], "relaxed_in": "r²SCAN", "starting_structure": "a calculated one from the Alexandria database"}, "ground_state": {"method": "r²SCAN", "program": "dft", "energy_above_hull_meV_per_atom": 8, "band_gap_eV": 0.95, "band_gap_with_spin_orbit_eV": 0.95, "magnetic_order": "antiferromagnetic"}, "notes_on_the_results": {"notes": ["HSE06 with spin–orbit coupling isn't set up here for magnets. The change that the coupling makes in r²SCAN would leave a gap of 1.78 eV, but what it does to this partly filled shell there needn't hold in HSE06."]}, "run_times": {"this_property": ["HSE06 single point with band energies (38 atoms, 9 k-points, bands at 3 k-points, spin-polarised): 89 s on 32 vCPUs (Intel Xeon)."]}}